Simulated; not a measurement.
{"formula": "La2Ni3PtSb4", "space_group": "P-4m2", "property": "Bader charges", "method": {"name": "r²SCAN, with Bader's analysis of the density", "program": "our DFT code", "known_error": "In our tests on over 100 crystals, our DFT code's and VASP's mean charges of an element differed by 0.01 e in the median, and by about 0.3 e at most, in perchlorates, where our DFT code's match a calculation with all the electrons."}, "notes": ["Sites are numbered by element in the order of the structure's list, and are given only where an element's atoms differ by 0.05 e or more.", "A Bader charge is not an oxidation state: in a salt it's usually smaller, and in an alloy it also counts how the atoms share the space.", "Our own script averages the atoms' charges, and gives any maximum of the density on a bond between two like atoms of a non-metal or metalloid to those atoms.", "Electrons between the atoms, as in an electride, count as an atom's unless the density has a maximum there.", "The values leave out spin–orbit coupling."], "structure": {"cell": {"a": 4.569, "c": 10.018}, "sites": [["La", "2g", 0, 0.5, 0.2436], ["Ni", "1a", 0, 0, 0], ["Ni", "2g", 0, 0.5, 0.6155], ["Pt", "1b", 0.5, 0.5, 0], ["Sb", "1c", 0.5, 0.5, 0.5], ["Sb", "1d", 0, 0, 0.5], ["Sb", "2g", 0, 0.5, 0.866]], "relaxed_in": "r²SCAN", "starting_structure": "a calculated one from the Alexandria database"}, "values": {"mean_charges_e": {"La": 1.57, "Ni": -0.38, "Pt": -1.12, "Sb": -0.22}, "charges_of_unlike_sites_e": {"Ni1": -0.24, "Ni2": -0.44, "Sb1": -0.25, "Sb2": -0.25, "Sb3": -0.19}, "mean_basin_volumes_Å3": {"La": 22.2, "Ni": 15.4, "Pt": 23.1, "Sb": 23.9}}, "ground_state": {"method": "r²SCAN", "program": "our DFT code", "energy_above_hull_meV_per_atom": 25, "magnetic_order": "none"}, "run_times": {"this_property": ["Our DFT code, r²SCAN single point with Bader charges (10 atoms, 432 k-points): 59 s on 4 vCPUs (AMD EPYC)."]}}